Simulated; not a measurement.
{"formula": "LaMg11Ag", "space_group": "C2/m", "property": "surface energy and work function", "of": {"face": "(0 0 1)", "termination": "half a plane of MgAg, with 2 Mg at 1.04 Å beneath it as cut"}, "method": {"name": "r²SCAN on a slab", "program": "dft", "known_error": "In our r²SCAN tests, work functions were 0.2 eV too low on average and up to 0.7 (37 faces of 16 crystals), and five elements' mean surface energies within 21% of measurement; compounds' are untested."}, "notes": ["The surface stress is rough: in our test on one face of a metal, it went from 0.8 to 1.9 N/m with the mesh and the thickness.", "The cut leaves half of one plane on each side, and a face that ends in a whole plane can have very different values.", "The cut breaks 33.5 Mg–Mg (2.96 to 3.54 Å), 9.6 Mg–Ag (2.88 to 3.08 Å), 2.4 La–Ag (3.92 Å) and 2.4 La–Mg (3.88 Å) bonds per nm², for the two new faces together.", "The slab is bare and stoichiometric. A learned potential (PET-OMat) chose its cut and starting positions, from which r²SCAN relaxed it. A reconstruction may have been missed, and no other thickness was tried."], "values": {"surface_energy_J_per_m2": 0.92, "work_function_eV": 3.68, "tensile_surface_stress_averaged_over_directions_N_per_m": 0.4, "outer_atoms_move_out_from_slab_middle_A": {"Mg": 0.0, "Ag": -0.55}}, "structure": {"cell": {"a": 5.746, "b": 14.529, "c": 7.755, "beta": 110.81}, "sites": [["La", "2a", 0, 0, 0], ["Mg", "2c", 0, 0, 0.5], ["Mg", "4e", 0.25, 0.25, 0], ["Mg", "8j", 0.1011, 0.3949, 0.2196], ["Mg", "8j", 0.1814, 0.1732, 0.3571], ["Ag", "2d", 0, 0.5, 0.5]], "relaxed_in": "r²SCAN", "starting_structure": "a calculated one from the Alexandria database", "slab": {"atoms": 52, "thickness_A": 14.5, "surface_cell": {"a": 5.75, "b": 14.53, "gamma": 90.0}}}, "ground_state": {"method": "r²SCAN", "program": "dft", "energy_above_hull_meV_per_atom": 0, "magnetic_order": "none"}, "notes_on_the_results": {"notes": ["Another cut of this face gives 0.95 J/m², as the mean of its two sides.", "Another cut of this face gives 0.93 J/m², as the mean of its two sides."]}, "run_times": {"this_property": ["The learned potential PET-OMat, first guess at the structure, which DFT may not use (13 atoms): 10 s on 4 vCPUs (AMD EPYC).", "The learned potential PET-OMat, screening and relaxations of candidate slabs, 3 runs (at most 112 atoms): from 65 s (1 face) to 5.6 min (13 faces) on 16 vCPUs, summing to 7.8 min.", "r²SCAN relaxation in a fixed cell, 7 runs (cell with vacuum): from 36 s (26 atoms, 49 k-points, 4 steps) to 2.2 min (39 atoms, 25 k-points, 4 steps) on 16 vCPUs, summing to 8.0 min.", "r²SCAN single point, 11 runs: from 19 s (13 atoms, 900 k-points) to 69 s (39 atoms, 49 k-points, cell with vacuum) on 16 vCPUs (AMD EPYC), summing to 7.5 min.", "Together these used 6.2 vCPU-hours.", "These runs were for 7 cuts of its faces together."]}}